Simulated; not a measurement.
{"formula": "KNiTiS3", "space_group": "P2_1/m", "property": "relaxed structure and formation energy", "method": {"name": "r²SCAN", "program": "dft", "known_error": "On compounds other than oxides and halides in our tests, it missed measured formation enthalpies by 0.06 eV per atom and volumes by 1.6% on average. Its competing phases and elements may have used any of our builds. Put on one zero, their energies agreed within 0.13 meV per atom in nine of ten, but about one magnetic run in fifty ended in another state."}, "notes": ["A learned potential took the relaxation's first steps, and DFT finished it. No distortion of lower symmetry was looked for, except any that an order of spins or orbitals brings, so the crystal may be unstable against one.", "The hull is built from a list of measured and predicted phases of these elements, in the same method. Most of those were relaxed by a learned potential and then loosely by DFT, which in a few left the potential's cell as it was.", "In our tests the cohesive energies of 22 transition metals missed by 0.4 eV per atom on average, and a compound carries its elements' errors in proportion.", "A label such as S1 counts that element's sites, in the structure's order.", "Our list of phases has no other structure of this formula, so none was compared.", "Its gap is called direct or indirect in the zone of the magnetic cell, which is twice as large as the crystal's primitive cell and folds its bands.", "r²SCAN's large moments can open a gap in a chalcogenide or pnictide of Fe, Co or Ni that is really a metal, as FeSe is, though a real gap may also be over twice as wide.", "r²SCAN can choose the wrong magnetic order, or give one to a crystal that really has none."], "structure": {"cell": {"a": 8.302, "b": 3.566, "c": 8.99, "beta": 113.09}, "sites": [["K", "2e", 0.2279, 0.25, 0.2508], ["Ni", "2e", 0.0825, 0.25, 0.5963], ["Ti", "2e", 0.6875, 0.25, 0.1615], ["S", "2e", 0.1212, 0.25, 0.8585], ["S", "2e", 0.5287, 0.25, 0.8587], ["S", "2e", 0.7777, 0.25, 0.4493]], "relaxed_in": "r²SCAN", "before_relaxation": {"source": "a calculated one from the Alexandria database", "space_group": "P2_1/m", "cell": {"a": 8.372, "b": 3.566, "c": 9.073, "beta": 114}, "sites": [["K", "2e", 0.2273, 0.25, 0.2495], ["Ni", "2e", 0.0888, 0.25, 0.6021], ["Ti", "2e", 0.689, 0.25, 0.1606], ["S", "2e", 0.1227, 0.25, 0.861], ["S", "2e", 0.5263, 0.25, 0.8563], ["S", "2e", 0.7885, 0.25, 0.4538]]}}, "values": {"formation_energy_eV_per_atom": -1.308, "energy_above_hull_meV_per_atom": 0, "cohesive_energy_eV_per_atom": 4.48, "band_gap_eV": 0.23, "gap_is_direct": false, "least_direct_gap_eV": 0.38, "density_g_per_cm3": 3.28, "volume_Å3_per_atom": 20.4, "magnetic_order": "antiferromagnetic", "kind_of_order_is_decided_in_this_method": true, "net_moment_μB_per_formula_unit": 0.0, "dimensions_of_bonding": 3, "is_polar": false, "nearest_neighbours_Å": {"Ni–S": 2.25, "Ti–S": 2.39, "K–S": 3.13}, "neighbours": {"K": "7 S at 3.13 to 3.28 Å", "Ni": "4 S (3 at 2.25 and 1 at 2.35 Å), 2 Ni at 2.49 Å and 2 Ti at 2.88 Å [NiS₄ tetrahedron, angles 105 to 115°]", "Ti": "6 S at 2.39 to 2.52 Å and 2 Ni at 2.88 Å [TiS₆ octahedron, angles 82 to 98°]", "S1": "1 Ni at 2.25 Å, 2 Ti at 2.44 Å and 3 K (2 at 3.21 and 1 at 3.28 Å)", "S2": "3 Ti (2 at 2.48 and 1 at 2.52 Å) and 2 K at 3.13 Å", "S3": "3 Ni (2 at 2.25 and 1 at 2.35 Å), 1 Ti at 2.39 Å and 2 K at 3.25 Å"}, "shortest_distances_of_other_pairs_Å": {"K–K": 3.57, "Ti–Ti": 3.57, "K–Ni": 3.75}, "lowest_mixture_of_other_formulas": [{"formula": "KTi2S4", "space_group": "Pmmn", "share_of_atoms": 0.389, "formation_energy_eV_per_atom": -1.649, "structure_is_by_analogy": true}, {"formula": "K2TiS3", "space_group": "C2/c", "share_of_atoms": 0.333, "formation_energy_eV_per_atom": -1.598, "structure_is_from": "the Materials Project"}, {"formula": "Ni3S2", "space_group": "R32", "share_of_atoms": 0.278, "formation_energy_eV_per_atom": -0.432, "structure_is_from": "the Materials Project"}], "energy_above_that_mixture_meV_per_atom": -14}, "notes_on_the_results": {"notes": ["Through its 4 S, Ni shares edges with 2 Ni and 2 Ti, and corners with 2 Ni (Ni–S–Ni 105°) and 1 Ti. Through its 6 S, Ti shares edges with 2 Ni and 4 Ti, and a corner with 1 Ni. That count leaves out K.", "The formation energy is relative to bcc K, ferromagnetic fcc Ni, ω-Ti (lower in r²SCAN than its usual form) and orthorhombic S₈.", "The relaxed crystal is itself among the listed phases, one from Alexandria.", "In its magnetic order, a distortion strains the crystal by up to 0.3% and shifts atoms by up to 0.08 Å, which is averaged out in the structure that is given. Before that averaging, Ni has 4 S at 2.23 to 2.36 Å."]}, "run_times": {"relaxation_and_ground_state": ["The learned potential PET-OMat, first guess at the structure, which DFT may not use (12 atoms): 11 s on 4 vCPUs (AMD EPYC).", "r²SCAN single point, 2 runs (12 atoms): 16 s (40 k-points, spin-polarised) and 22 s (144 k-points, light settings) on 4 vCPUs (Intel Xeon).", "r²SCAN single point, 10 runs (spin-polarised): from 11 s (24 atoms, 72 k-points, light settings) to 64 s (24 atoms, 96 k-points) on 16 vCPUs, summing to 4.2 min.", "r²SCAN relaxation, 2 runs (spin-polarised): 42 s (24 atoms, 36 k-points, 7 steps) and 48 s (12 atoms, 168 k-points, 8 steps) on 16 vCPUs (Intel Xeon).", "r²SCAN single point, 4 runs (spin-polarised, light settings): from 53 s (24 atoms, 80 k-points) to 2.1 min (12 atoms, 144 k-points) on 16 vCPUs (Intel Xeon), summing to 5.0 min.", "r²SCAN single point with band energies, 3 runs (24 atoms, 96 k-points, spin-polarised): from 61 s (bands at 60 k-points) to 1.8 min (bands at 74 k-points) on 16 vCPUs (Intel Xeon), summing to 4.5 min.", "Together these used 4.1 vCPU-hours."]}}